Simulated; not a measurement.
{"film": "amorphous In–Ga–Zn oxide (In:Ga:Zn = 2:1:1)", "defect": "one added H", "series": "Added H atoms in amorphous In–Ga–Zn oxide (In:Ga:Zn = 2:1:1), from site to site", "method": "Plane-wave PAW DFT in our DFT code, at the one k-point (¼, ¼, ¼) and at the film's own fixed lattice. r²SCAN found the structures, with the middle of a smooth cutoff at 330 eV in the searches and then at 540 eV. HSE06, DD-PBE0 and HISS are single points at those structures, at 510 eV. DD-PBE0 has 1/ε∞ = 0.267 of exact exchange, by the film's calculated ε∞, and HISS is a double range-separated hybrid. An even number of electrons was relaxed without spin, and then tested for a lower magnetic state in r²SCAN, but in the hybrids only at saddles with a narrow gap. \"HSE06, relaxed\" is no single point, but has each structure converged again in HSE06. At each charge DFT relaxed starting structures about the site, and for a full shell that stayed there a learned potential proposed more. The lowest form at the site was taken, which needn't be the lowest in the cell. Where hops were searched, it then settled, step by step, into any lower minimum that it reaches with its electrons kept, either over less than 0.2 eV or, if that minimum is no hop away, by a way no higher than its lowest hop. Values are for the settled form unless they say otherwise. H was searched throughout one sphere, of radius 3.5 Å about an O, so its forms lie at different places. At +1 it's a hydroxyl. At −1 it was searched as H⁻ on metal, and separately as a hydroxyl beside two electrons that metals trap within 4.2 Å of the H, and a level takes the lower of those in each method unless it says otherwise. That second search mostly began by drawing two metals together as the O between them made way. It had no learned potential, hops or settling, so how fast its form arises is unknown, and charge 0 wasn't started from it. A hop moves an O or H by over 1.5 Å to another site, or changes what an H is bonded to. It keeps any trapped electrons at every minimum and saddle on its way, and in r²SCAN has a barrier back of at least 0.15 eV. Its barrier is r²SCAN's highest saddle over the start, with no zero-point energy or correction for images. Where it has several, those within 0.1 eV of that one were tested too, and some lower ones, as where its prefactor is large. Its rate adds the waiting time over any of them that lengthens the wait by a quarter or more in some method. An untested one may still be the slowest. A rate is along that one way, and counts no time in any minimum but the start. A hop's end may fall further. A single hop may be undone, so these aren't the activation energies of diffusion. Climbing-image nudged elastic bands (NEBs) ran towards the likeliest neighbouring minima. A saddle was sought at each hump, and any that converged was relaxed down both sides, until saddles, or NEBs with no hump, joined the two ends, or a few rounds had run. The lowest hops found are given, with each sort of end in turn. Rates are from harmonic transition-state theory with quantum modes and no thermal expansion, times Skodje and Truhlar's tunnelling factor for a parabolic barrier. A prefactor is one saddle's rate divided by exp(−barrier/kT), so it includes the zero-point energy, which the barrier leaves out. Every method's rate has r²SCAN's prefactor, in which any other mode within 15 cm⁻¹ of zero counts as 15. The modes are the whole cell's, at the lower cutoff. Structures and charges are r²SCAN's. In, Ga and Zn count as bonded to O within 2.65, 2.35 and 2.5 Å, and to H within 2.45, 2.2 and 2.25. A bond to O is broken or made if it passes that by 0.15 Å on both sides. Coordinates are in Å from the O, the vacant site, the H or the middle of two H.", "film's_making": "The film is modelled by 8 cubic, periodic and stoichiometric cells of 171 atoms, with no surface and no hydrogen of their own. A learned potential cooled each from a melt, at 10 K/ps from 1,900 to 700 K, at no pressure. r²SCAN relaxed the cells to zero pressure, though a cube keeps a shear stress of about 1 GPa, and aged them: it put a vacancy (neutral, and +2) or a proton at each O, or a hydride beside each metal atom, relaxed, undid that and relaxed again, and kept any form that was over 0.04 eV lower with no O–O or metal–metal bond. A wider search can still find lower ones. A sputtered or ALD film isn't made so, and its structure may differ.", "known_errors": "At 34 sites r²SCAN's search was repeated with twice the effort and another seed. Of their 50 lowest barriers, 37 stayed within 0.05 eV. The rest moved by a median of 24%, and three several-fold, mostly as the defect began in another form. At the full cutoff and with opposite finite differences, 12 hops' r²SCAN prefactors moved by 0.08 of a decade (root mean square; 20%), but the harmonic approximation itself wasn't tested. Converged again in cells eight times as large, in r²SCAN at the lower cutoff, 61 barriers moved by 0.10 eV (root mean square; 12% of their mean), and most where the defect rearranges the film widely. Nine more had saddles whose filled level lay over r²SCAN's conduction edge or within 0.3 eV of it, and at least four of those ionised. Even with their electrons kept at the defect, the nine fell by 25% on average (17% in HSE06 at those structures), and two by over 75%. At the same structures, 31 r²SCAN barriers differed in VASP by 0.05 eV (root mean square; 6%). Against the RPA at the same structures, 36 barriers of defects with H were on average 12% lower in r²SCAN, and 7 to 8% in HSE06 and DD-PBE0, while HISS's scattered by 12%. For 24 of bare vacancies, the root mean square difference was 5% in HSE06 and DD-PBE0, 10% in r²SCAN and 14% in HISS. ", "lab_check": "We found no measurement of single hops in a film, or of H⁻'s, so only H⁺'s long-range diffusion was tested. For H⁺ in crystalline In₂O₃, HSE06's diffusivity at 450 °C was 6 times the measured one, within our bar of 30 times, but its activation energy was 44% (0.21 eV) too high, which misses our bar of 25%. In amorphous InGaZnO₄, HSE06's diffusivity (a geometric mean of eight cells) was off from four measured ones by a factor of 12 (from the logarithms' root mean square), within the bar of 30, being about 12 times too low at 100 °C and 19 times too high at 400. Its activation energy was 54% (0.44 eV) over the slope through those four, which misses the bar of 25%, and the other methods' were 46 to 68% over. The search was widened after the first comparison, in which HSE06 had a factor of 14 and 61%. The four are from one study, by way of a later paper's figure, of films rich in H whose ratio we took to be 1:1:1, and don't lie on one line: deuterium's slope up to 200 °C is 0.89 eV, and H's from 300 °C is 1.29. In crystalline ZnO, where we set no bar as measured slopes disagree, HSE06's diffusivity at 300 °C was about 85 times two measured ones, which traps may lower. Models of films' anneals and transistors' drift that were built on like calculations have missed their tests against measurements.", "cell": {"atoms": "In36 Ga18 Zn18 O99", "side_Å": 13.07, "film's_density_g/cm³": 6.1}, "site": "cell 1, site 106, an O that was chosen at random, apart from its cell's others", "charges": [{"charge": "+1", "start": {"hydrogen_is": "a hydroxyl", "hydrogen": [{"nearest_O_Å": 0.97, "next_O_Å": 2.39, "between_those_O_Å": 2.82, "nearest_O's_metals": "In at 2.20 Å (5 O), In at 2.27 Å (6 O), In at 2.42 Å (6 O)", "Bader_charge_e": 0.57}]}, "search": "16 relaxations at neighbouring places, 33 NEBs and 44 saddles", "hops": [{"hop": "the proton moves to another O", "saddles_on_the_way": 1, "H_moves_Å": [1.69], "film's_change": {"furthest_move": "Ga by 0.35 Å", "bonds_made": "1 Ga–O"}, "saddle": {"its_unstable_mode_moves_most": "H", "hydrogen": [{"nearest_O_Å": 1.232, "next_O_Å": 1.25, "between_those_O_Å": 2.4, "nearest_O's_metals": "Ga at 1.96 Å (4 O), In at 2.19 Å (6 O), In at 2.26 Å (6 O)", "Bader_charge_e": 0.6}], "atoms_within_3.5_Å_of_the_moving_H_xyz": "H 0.00 0.00 0.00; O -0.38 -0.14 1.17; O -0.29 0.19 -1.21; In -2.19 -0.27 -0.17; In -0.44 2.41 -0.78; Ga -0.32 -2.06 1.55; O 1.61 2.41 -0.50; O -1.79 -2.29 0.48; O 1.42 -2.41 1.19; Zn 2.34 -1.94 -0.32; In -0.16 1.31 2.80; O -2.55 1.88 -0.32; In 0.50 0.13 -3.25; O -0.80 2.97 1.49", "imaginary_wavenumber_cm⁻¹": 1217}, "end": {"hydrogen_is": "a hydroxyl", "hydrogen": [{"nearest_O_Å": 0.971, "next_O_Å": 2.4, "between_those_O_Å": 2.85, "nearest_O's_metals": "Ga at 2.19 Å (5 O), In at 2.23 Å (6 O), In at 2.29 Å (6 O)", "Bader_charge_e": 0.58}]}, "end_over_the_start_eV": {"r²SCAN": 0.11, "HSE06": 0.11, "DD-PBE0": 0.12, "HISS": 0.17, "HSE06, relaxed": 0.11}, "barrier_eV": {"r²SCAN": 0.6, "HSE06": 0.64, "DD-PBE0": 0.66, "HISS": 0.77, "HSE06, relaxed": 0.64}, "barrier's_range_across_methods": {"eV": 0.18, "percent_of_their_mean": 27}, "zero-point_change_eV": -0.13, "rates": {"100 °C": {"prefactor_THz": 550.0, "log10_of_the_rate_per_second": {"r²SCAN": 6.7, "HSE06": 6.1, "DD-PBE0": 5.8, "HISS": 4.3, "HSE06, relaxed": 6.1}, "range_in_decades": 2.4, "H's_rate_over_D's": 6.7}, "250 °C": {"prefactor_THz": 100.0, "log10_of_the_rate_per_second": {"r²SCAN": 8.3, "HSE06": 7.9, "DD-PBE0": 7.7, "HISS": 6.6, "HSE06, relaxed": 7.9}, "range_in_decades": 1.7, "H's_rate_over_D's": 3.5}, "400 °C": {"prefactor_THz": 48.0, "log10_of_the_rate_per_second": {"r²SCAN": 9.2, "HSE06": 8.9, "DD-PBE0": 8.7, "HISS": 7.9, "HSE06, relaxed": 8.9}, "range_in_decades": 1.3, "H's_rate_over_D's": 2.6}}}, {"hop": "the proton moves to another O", "saddles_on_the_way": 1, "H_moves_Å": [1.99], "film's_change": {"furthest_move": "O by 0.24 Å"}, "saddle": {"its_unstable_mode_moves_most": "H", "hydrogen": [{"nearest_O_Å": 1.217, "next_O_Å": 1.31, "between_those_O_Å": 2.45, "nearest_O's_metals": "In at 2.12 Å (6 O), In at 2.14 Å (5 O), Ga at 2.24 Å (5 O)", "Bader_charge_e": 0.6}], "atoms_within_3.5_Å_of_the_moving_H_xyz": "H 0.00 0.00 0.00; O 0.57 1.04 0.27; O -1.00 -0.67 -0.51; In -1.46 1.59 0.02; O -0.25 1.31 -2.15; In -0.44 -0.82 -2.58; Ga 1.52 1.82 -1.60; O -1.53 -1.15 2.33; In -2.83 -1.24 0.63; In 1.39 2.44 1.68; Zn 1.41 -2.95 0.47; O 2.72 -1.94 -0.31; O 3.06 0.80 -1.19; O -1.75 2.03 2.22", "imaginary_wavenumber_cm⁻¹": 1315}, "end": {"hydrogen_is": "a hydroxyl", "hydrogen": [{"nearest_O_Å": 0.967, "next_O_Å": 2.56, "between_those_O_Å": 2.84, "nearest_O's_metals": "In at 2.12 Å (5 O), In at 2.13 Å (6 O)", "Bader_charge_e": 0.58}]}, "end_over_the_start_eV": {"r²SCAN": 0.13, "HSE06": 0.12, "DD-PBE0": 0.12, "HISS": 0.09, "HSE06, relaxed": 0.12}, "barrier_eV": {"r²SCAN": 0.8, "HSE06": 0.87, "DD-PBE0": 0.9, "HISS": 1.05, "HSE06, relaxed": 0.87}, "barrier's_range_across_methods": {"eV": 0.24, "percent_of_their_mean": 27}, "zero-point_change_eV": -0.16, "rates": {"100 °C": {"prefactor_THz": 11000.0, "log10_of_the_rate_per_second": {"r²SCAN": 5.2, "HSE06": 4.2, "DD-PBE0": 3.9, "HISS": 1.9, "HSE06, relaxed": 4.3}, "range_in_decades": 3.3, "H's_rate_over_D's": 8.4}, "250 °C": {"prefactor_THz": 1500.0, "log10_of_the_rate_per_second": {"r²SCAN": 7.4, "HSE06": 6.8, "DD-PBE0": 6.5, "HISS": 5.1, "HSE06, relaxed": 6.8}, "range_in_decades": 2.4, "H's_rate_over_D's": 3.7}, "400 °C": {"prefactor_THz": 620.0, "log10_of_the_rate_per_second": {"r²SCAN": 8.8, "HSE06": 8.2, "DD-PBE0": 8.1, "HISS": 6.9, "HSE06, relaxed": 8.3}, "range_in_decades": 1.8, "H's_rate_over_D's": 2.7}}}, {"hop": "the proton moves to another O", "saddles_on_the_way": 2, "H_moves_Å": [2.99], "film's_change": {"furthest_move": "Ga by 0.78 Å", "move_over_0.5_Å": "1 Ga and 1 Zn", "bonds_broken": "1 Ga–O and 1 Zn–O", "bonds_made": "1 Ga–O"}, "saddle": {"its_unstable_mode_moves_most": "H", "hydrogen": [{"nearest_O_Å": 1.173, "next_O_Å": 1.3, "between_those_O_Å": 2.43, "nearest_O's_metals": "Ga at 1.89 Å (4 O), Ga at 1.95 Å (4 O)", "Bader_charge_e": 0.62}], "atoms_within_3.5_Å_of_the_moving_H_xyz": "H 0.00 0.00 0.00; O 0.49 -0.73 -0.78; O -0.23 1.08 0.69; In 0.51 2.01 -0.98; Ga 0.81 -2.42 0.14; Ga -0.31 -1.04 -2.46; O -1.68 0.18 -2.38; O -0.99 -2.82 0.41; Zn 2.20 -0.24 2.13; In -1.81 1.33 2.17; O 2.08 -1.98 1.36; O 2.52 1.62 -1.39; O -1.63 -0.69 2.92; O -3.27 0.69 0.79", "imaginary_wavenumber_cm⁻¹": 826}, "end": {"hydrogen_is": "a hydroxyl", "hydrogen": [{"nearest_O_Å": 0.976, "next_O_Å": 2.0, "between_those_O_Å": 2.73, "nearest_O's_metals": "Ga at 1.93 Å (4 O), In at 2.22 Å (5 O)", "Bader_charge_e": 0.6}]}, "end_over_the_start_eV": {"r²SCAN": 0.21, "HSE06": 0.16, "DD-PBE0": 0.15, "HISS": 0.13, "HSE06, relaxed": 0.16}, "barrier_eV": {"r²SCAN": 0.86, "HSE06": 0.83, "DD-PBE0": 0.85, "HISS": 0.95, "HSE06, relaxed": 0.82}, "barrier's_range_across_methods": {"eV": 0.13, "percent_of_their_mean": 15}, "zero-point_change_eV": -0.13, "rates": {"100 °C": {"prefactor_THz": 1000.0, "log10_of_the_rate_per_second": {"r²SCAN": 3.4, "HSE06": 3.8, "DD-PBE0": 3.5, "HISS": 2.2, "HSE06, relaxed": 3.9}, "range_in_decades": 1.7, "H's_rate_over_D's": 4.5}, "250 °C": {"prefactor_THz": 300.0, "log10_of_the_rate_per_second": {"r²SCAN": 6.2, "HSE06": 6.5, "DD-PBE0": 6.3, "HISS": 5.3, "HSE06, relaxed": 6.5}, "range_in_decades": 1.2, "H's_rate_over_D's": 2.9}, "400 °C": {"prefactor_THz": 160.0, "log10_of_the_rate_per_second": {"r²SCAN": 7.8, "HSE06": 8.0, "DD-PBE0": 7.8, "HISS": 7.1, "HSE06, relaxed": 8.0}, "range_in_decades": 1.0, "H's_rate_over_D's": 2.4}}}]}, {"charge": "−1", "start": {"hydrogen_is": "H on metal", "hydrogen": [{"nearest_O_Å": 2.595, "its_metals": "In at 1.75 Å (3 O), In at 2.13 Å (5 O)", "Bader_charge_e": -0.41}]}, "search": "22 relaxations at neighbouring places, 13 NEBs and 22 saddles", "ionising": "It can give electrons to the conduction band, as it becomes a hydroxyl. In r²SCAN the lowest such way found has its top 0.95 eV over the start. That is only an upper bound, and has no rate, since the band lies well over its true edge at this k-point.", "hops": [{"hop": "from H on metal to a hydroxyl", "saddles_on_the_way": 1, "H_moves_Å": [1.41], "film's_change": {"furthest_move": "O by 0.61 Å", "move_over_0.5_Å": "1 O"}, "saddle": {"its_unstable_mode_moves_most": "H", "hydrogen": [{"nearest_O_Å": 1.451, "its_metals": "In at 1.85 Å (3 O), In at 2.22 Å (5 O), Zn at 2.22 Å (4 O)", "Bader_charge_e": -0.03}], "atoms_within_3.5_Å_of_the_moving_H_xyz": "H 0.00 0.00 0.00; O -1.09 0.19 -0.94; In 1.60 0.11 0.93; In -1.00 1.97 0.16; Zn -1.77 -1.33 0.12; O 2.59 0.06 -0.96; O 0.73 2.35 -1.27; Ga 1.50 0.81 -2.28; O -1.24 -1.69 1.94; O -2.10 1.17 1.74; O -1.09 -2.54 -1.33; In -0.81 -1.04 -2.79; O 1.28 -1.13 -2.96; O 2.40 2.04 1.48; O 1.87 -2.93 -0.29", "imaginary_wavenumber_cm⁻¹": 875}, "end": {"hydrogen_is": "a hydroxyl", "hydrogen": [{"nearest_O_Å": 0.983, "next_O_Å": 2.67, "between_those_O_Å": 2.88, "nearest_O's_metals": "Zn at 2.06 Å (4 O), In at 2.21 Å (5 O), In at 2.30 Å (6 O)", "Bader_charge_e": 0.48}], "trapped_electrons": {"of_the_highest_filled_level": "In with 3 O has 25% (and gains 0.81 e), In with 5 O has 5% (and gains 0.09 e)", "closest_of_those_metals": "In–In at 3.09 Å, against 3.26 in the perfect film"}}, "end_over_the_start_eV": {"r²SCAN": 0.01, "HSE06": -0.07, "DD-PBE0": -0.03, "HISS": 0.17, "HSE06, relaxed": -0.07}, "barrier_eV": {"r²SCAN": 0.64, "HSE06": 0.65, "DD-PBE0": 0.68, "HISS": 0.83, "HSE06, relaxed": 0.66}, "barrier's_range_across_methods": {"eV": 0.19, "percent_of_their_mean": 27}, "zero-point_change_eV": -0.07, "rates": {"100 °C": {"prefactor_THz": 85.0, "log10_of_the_rate_per_second": {"HSE06": 5.1, "DD-PBE0": 4.7, "HISS": 2.7, "HSE06, relaxed": 5.1}, "range_in_decades": 2.4, "H's_rate_over_D's": 2.4}, "250 °C": {"prefactor_THz": 45.0, "log10_of_the_rate_per_second": {"HSE06": 7.4, "DD-PBE0": 7.1, "HISS": 5.7, "HSE06, relaxed": 7.3}, "range_in_decades": 1.7, "H's_rate_over_D's": 1.8}, "400 °C": {"prefactor_THz": 34.0, "log10_of_the_rate_per_second": {"HSE06": 8.6, "DD-PBE0": 8.4, "HISS": 7.3, "HSE06, relaxed": 8.6}, "range_in_decades": 1.3, "H's_rate_over_D's": 1.6}}, "notes": ["At the saddle, in r²SCAN, the highest filled level lies over the conduction edge or within 0.3 eV of it, so in a larger cell the band may take its electrons.", "At the end, in r²SCAN, the highest filled level lies over the conduction edge or within 0.3 eV of it, so in a larger cell the band may take its electrons."]}, {"hop": "H moves among the metals", "saddles_on_the_way": 1, "H_moves_Å": [2.91], "film's_change": {"furthest_move": "O by 1.91 Å", "move_over_0.5_Å": "5 O, 2 Zn, 1 Ga and 1 In", "bonds_broken": "3 In–O, 1 Ga–O and 1 Zn–O", "bonds_made": "3 In–O and 1 Zn–O"}, "saddle": {"its_unstable_mode_moves_most": "H", "hydrogen": [{"nearest_O_Å": 2.255, "its_metals": "In at 1.77 Å (3 O), In at 2.38 Å (5 O)", "Bader_charge_e": -0.35}], "atoms_within_3.5_Å_of_the_moving_H_xyz": "H 0.00 0.00 0.00; In 0.95 1.49 -0.04; O -2.01 -0.24 1.00; In 1.54 -1.63 0.79; Zn -2.26 0.23 -0.85; O 2.05 0.41 1.38; O 1.40 -1.67 -1.44; O -1.19 1.63 -1.76; Ga -0.31 -2.18 -2.05; O -1.69 -1.06 -2.29; O 1.86 1.55 -1.90; O -0.27 1.88 2.46; O 0.54 -1.51 2.68", "imaginary_wavenumber_cm⁻¹": 126}, "end": {"hydrogen_is": "H on metal", "hydrogen": [{"nearest_O_Å": 2.597, "its_metals": "In at 1.77 Å (4 O)", "Bader_charge_e": -0.41}]}, "end_over_the_start_eV": {"r²SCAN": 0.03, "HSE06": -0.09, "DD-PBE0": -0.11, "HISS": -0.23, "HSE06, relaxed": -0.1}, "barrier_eV": {"r²SCAN": 0.73, "HSE06": 0.74, "DD-PBE0": 0.76, "HISS": 0.85, "HSE06, relaxed": 0.74}, "barrier's_range_across_methods": {"eV": 0.12, "percent_of_their_mean": 16}, "zero-point_change_eV": -0.04, "rates": {"100 °C": {"prefactor_THz": 94.0, "log10_of_the_rate_per_second": {"r²SCAN": 4.1, "HSE06": 3.9, "DD-PBE0": 3.8, "HISS": 2.5, "HSE06, relaxed": 3.9}, "range_in_decades": 1.6, "H's_rate_over_D's": 1.1}, "250 °C": {"prefactor_THz": 82.0, "log10_of_the_rate_per_second": {"r²SCAN": 6.9, "HSE06": 6.7, "DD-PBE0": 6.6, "HISS": 5.7, "HSE06, relaxed": 6.7}, "range_in_decades": 1.2, "H's_rate_over_D's": 1.1}, "400 °C": {"prefactor_THz": 77.0, "log10_of_the_rate_per_second": {"r²SCAN": 8.4, "HSE06": 8.3, "DD-PBE0": 8.2, "HISS": 7.5, "HSE06, relaxed": 8.3}, "range_in_decades": 0.9, "H's_rate_over_D's": 1.1}}}]}], "note_on_the_runs": "A run of rough relaxations has up to four, with the time of all and the steps of the longest.", "run_times": ["rough r²SCAN relaxations of a search, in our DFT code, 11 runs (172 atoms): 193 to 534 s each on 8 vCPUs (AMD EPYC).", "rough r²SCAN bands, with their saddles and descents, in our DFT code, 46 runs (172 atoms): 128 to 2,733 s each on 8 vCPUs (AMD EPYC).", "r²SCAN saddle search and single point, in our DFT code, 6 runs (172 atoms): 290 to 338 s each on 8 vCPUs (AMD EPYC).", "single points in HSE06, DD-PBE0, HISS, with the search for lower states, in our DFT code, 10 runs (172 atoms): 38 to 193 s each on one H200.", "HSE06 saddle search and single point, in our DFT code, 5 runs (172 atoms): 29 to 41 s each on one H200.", "r²SCAN relaxation and single point, in our DFT code, 5 runs (172 atoms): 201 to 286 s each on 8 vCPUs (AMD EPYC, Intel Xeon).", "HSE06 relaxation and single point, in our DFT code, 5 runs (172 atoms): 22 to 51 s each on one H200.", "the whole cell's rough r²SCAN force constants, by finite differences, in our DFT code, 7 runs (172 atoms): 183 to 242 s each on one H200."]}